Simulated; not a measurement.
{"formula": "Cs4Mn2PdF12", "space_group": "I4_1/amd", "property": "phonon spectrum", "method": {"name": "harmonic phonons by finite displacements in r²SCAN+U", "program": "The DFT code for the forces and phonopy 4.13 for the interpolation, with our own scripts for the force constants and sums", "known_error": "In our tests of r²SCAN on magnetic insulators, mostly with a U, the highest optical frequency at Γ, without any longitudinal shift, was typically 1% from the measured one and at worst 35% (17 crystals), and the entropy, which lacks the spins' part, up to 22% too low (4)."}, "notes": ["The force constants are from frozen waves at 4 distinct wavevectors, on a superlattice that is at least 17 Å across.", "The LO–TO splitting is from Born charges and ε∞ found by perturbation theory with PBEsol+U, on the crystal as relaxed in PBEsol+U, with a U of 3.9 eV on Mn, so the longitudinal modes and the highest frequency are less sure than the rest.", "The optical frequencies at Γ are without the shift of the longitudinal modes.", "The sums over the modes are given whether or not the crystal survives to each temperature, and leave out anharmonicity, thermal expansion and the spins' part.", "An instability between the calculated wavevectors could be missed, as could a weak one to a uniform strain.", "The Debye temperature is that of a Debye spectrum with the same mean frequency, and can lie far from the usual one, which rests on the sound waves.", "The dispersion's lines are in the reciprocal axes of the conventional cell, and run from Γ up to the wave that doubles the primitive cell. A point with * is interpolated, which is least sure for the lowest branches, and can make a real mode imaginary. At ζ = 0 the longitudinal modes have their shift for that direction. Only the lowest and the highest modes are listed, and … stands for the rest.", "Wavevectors q are in the reciprocal axes of the conventional cell.", "The remaining notes are on the crystal's structure and ground state.", "In our tests on five chlorides and bromides, the gap in r²SCAN with a U was up to 1.5 eV too narrow. We have tested no fluoride, whose gap may be several eV too narrow.", "r²SCAN+U can choose the wrong magnetic order, or give one to a crystal that really has none."], "values": {"has_imaginary_modes": false, "highest_frequency_cm-1": 652, "optical_frequencies_at_gamma_cm-1": [45, 45, 46, 46, 47, 52, 52, 53, 54, 54, 58, 59, 62, 64, 65, 65, 68, 68, 75, 75, 75, 77, 79, 79, 81, 81, 82, 91, 92, 97, 97, 99, 99, 100, 100, 102, 102, 102, 103, 103, 109, 110, 110, 111, 111, 126, 126, 129, 130, 130, 134, 161, 161, 161, 161, 163, 163, 182, 185, 185, 185, 186, 186, 213, 216, 219, 226, 226, 226, 226, 229, 240, 240, 240, 240, 277, 277, 278, 281, 281, 284, 284, 290, 296, 296, 300, 300, 395, 395, 428, 443, 448, 448, 460, 460, 460, 460, 461, 465, 544, 544, 546, 547, 586, 589, 589, 608, 627, 627, 627, 627], "highest_longitudinal_frequency_at_gamma_cm-1": 644, "frequencies_at_zone_boundary_cm-1": {"q = (0, 0, 1)": [24, 24, 26, 26, 48, 48, 49, 49, 51, 51, 52, 52, 58, 58, 60, 60, 62, 62, 63, 63, 64, 64, 77, 77, 78, 78, 78, 78, 88, 88, 91, 91, 99, 99, 100, 100, 101, 101, 101, 101, 106, 106, 110, 110, 111, 111, 115, 115, 128, 128, 128, 128, 132, 132, 160, 160, 161, 161, 163, 163, 180, 180, 183, 183, 192, 192, 219, 219, 221, 221, 222, 222, 229, 229, 237, 237, 243, 243, 277, 277, 280, 280, 287, 287, 288, 288, 292, 292, 301, 301, 395, 395, 434, 434, 451, 451, 458, 458, 462, 462, 462, 462, 544, 544, 547, 547, 586, 586, 621, 621, 623, 623, 631, 631], "q = (1/2, 0, 1/2)": [30, 34, 35, 39, 45, 47, 47, 49, 53, 54, 54, 57, 57, 60, 62, 62, 64, 65, 65, 66, 68, 69, 70, 75, 75, 76, 82, 85, 89, 90, 92, 92, 96, 99, 100, 100, 102, 102, 103, 104, 105, 106, 111, 113, 116, 117, 117, 117, 117, 118, 131, 135, 143, 143, 151, 152, 152, 154, 161, 163, 166, 167, 183, 189, 192, 193, 214, 218, 218, 224, 228, 229, 230, 236, 239, 242, 250, 270, 277, 278, 280, 282, 282, 284, 285, 288, 294, 300, 301, 301, 396, 396, 433, 438, 449, 449, 455, 459, 459, 461, 468, 472, 545, 545, 550, 550, 588, 591, 595, 600, 625, 628, 633, 645], "q = (1/2, 1/2, 0)": [36, 36, 40, 40, 41, 41, 48, 48, 56, 56, 57, 57, 59, 59, 60, 60, 63, 63, 68, 68, 73, 73, 75, 75, 81, 81, 87, 87, 89, 89, 92, 92, 92, 92, 95, 95, 101, 101, 105, 105, 111, 111, 114, 114, 117, 117, 132, 132, 133, 133, 134, 134, 142, 142, 143, 143, 144, 144, 157, 157, 168, 168, 171, 171, 199, 199, 211, 211, 226, 226, 228, 228, 234, 234, 236, 236, 274, 274, 279, 279, 279, 279, 281, 281, 287, 287, 294, 294, 302, 302, 395, 395, 437, 437, 446, 446, 457, 457, 468, 468, 468, 468, 550, 550, 550, 550, 590, 590, 594, 594, 615, 615, 651, 651]}, "dispersion_cm-1": {"(ζ, 0, 0)": {"ζ = 0": [0, 0, 0, 45, 45, 46, 46, 47, 52, 52, 53, 54, 54, 58, 59, 62, 64, 65, 65, "…", 589, 608, 627, 627, 627, 644], "ζ = 1/2*": [30, 33, 39, 39, 42, 43, 49, 52, 53, 55, 56, 56, 58, 58, 58, "…", 597, 625, 628, 634, 645], "ζ = 1": [24, 24, 26, 26, 48, 48, 49, 49, 51, 51, 52, 52, 58, 58, 60, 60, 62, 62, 63, 63, 63, 63, 77, 77, 78, 78, 78, 78, 88, 88, "…", 547, 547, 586, 586, 621, 621, 623, 623, 631, 631]}, "(ζ, ζ, 0)": {"ζ = 0": [0, 0, 0, 45, 45, 46, 46, 47, 52, 52, 53, 54, 54, 58, 59, 62, 64, 65, 65, "…", 589, 608, 627, 627, 627, 644], "ζ = 1/4*": [21, 25, 43, 44, 45, 45, 46, 51, 52, 52, 53, 55, 57, 58, 59, 60, "…", 601, 621, 622, 638, 649], "ζ = 1/2": [36, 36, 40, 40, 41, 41, 48, 48, 56, 56, 57, 57, 59, 59, 60, 60, 63, 63, 68, 68, 73, 73, 75, 75, 81, 81, 87, 87, 89, 89, "…", 550, 550, 550, 550, 590, 590, 594, 594, 615, 615, 651, 651]}, "(0, 0, ζ)": {"ζ = 0": [0, 0, 0, 45, 45, 46, 46, 47, 52, 52, 53, 54, 54, 58, 59, 62, 64, 65, 65, 68, 68, 75, 75, "…", 589, 608, 624, 627, 627, 627, 627], "ζ = 1/2*": [13, 13, 24, 36, 36, 48, 49, 49, 52, 52, 53, 57, 57, 58, 59, 62, 63, 63, 65, 66, 66, "…", 588, 613, 624, 624, 624, 630, 630], "ζ = 1": [24, 24, 26, 26, 48, 48, 49, 49, 51, 51, 52, 52, 58, 58, 60, 60, 62, 62, 63, 63, 63, 63, 77, 77, 78, 78, 78, 78, 88, 88, "…", 547, 547, 586, 586, 621, 621, 623, 623, 631, 631]}}, "density_of_states": {"bin_width_cm-1": 40, "percent_of_modes": [3, 19, 19, 9, 7, 9, 5, 8, 0, 2, 2, 7, 0, 4, 3, 3, 1]}, "mean_frequency_cm-1": 221, "mean_frequency_by_element_cm-1": {"Cs": 65, "Mn": 290, "Pd": 179, "F": 265}, "debye_temperature_of_the_mean_frequency_K": 424, "widest_gap_cm-1": 93, "branch_groups": [{"branches": 66, "range_cm-1": [0, 199], "kinetic_energy_percent": {"F": 49, "Cs": 36}}, {"branches": 24, "range_cm-1": [210, 302], "kinetic_energy_percent": {"F": 85, "Mn": 11}}, {"branches": 2, "range_cm-1": [395, 396], "kinetic_energy_percent": {"F": 99}}, {"branches": 10, "range_cm-1": [428, 480], "kinetic_energy_percent": {"F": 89, "Pd": 10}}, {"branches": 4, "range_cm-1": [544, 550], "kinetic_energy_percent": {"F": 99}}, {"branches": 8, "range_cm-1": [585, 652], "kinetic_energy_percent": {"F": 56, "Mn": 44}}], "zero_point_energy_meV_per_atom": 41.1, "vibrational_free_energy_meV_per_atom": {"50 K": 40, "100 K": 35, "200 K": 16, "298 K": -14, "600 K": -145, "1000 K": -376}, "vibrational_entropy_J_per_K_mol_atoms": {"50 K": 5.1, "100 K": 12.9, "200 K": 24.6, "298 K": 32.9, "600 K": 49.1, "1000 K": 61.6}, "isochoric_heat_capacity_J_per_K_mol_atoms": {"50 K": 8.2, "100 K": 14.1, "200 K": 19.6, "298 K": 21.9, "600 K": 24.1, "1000 K": 24.6}, "isochoric_specific_heat_at_298_K_J_per_g_K": 0.427, "mean_on_site_force_constant_N_per_m": {"Cs": 38, "Mn": 430, "Pd": 330, "F": 108}, "rms_displacement_along_one_axis_at_298_K_Å": {"Cs": 0.14, "Mn": 0.117, "Pd": 0.101, "F": 0.149}, "rms_displacement_along_one_axis_at_0_K_Å": {"Cs": 0.047, "Mn": 0.047, "Pd": 0.039, "F": 0.072}, "rms_displacement_by_axis_at_298_K_Å": {"Cs": {"c": 0.152, "perpendicular to c": 0.133}, "Mn": {"c": 0.12, "perpendicular to c": 0.116}, "Pd": {"c": 0.11, "perpendicular to c": 0.096}, "F": {"c": 0.158, "perpendicular to c": 0.144}}}, "structure": {"origin_choice": 2, "cell": {"a": 8.566, "c": 19.198}, "sites": [["Cs", "16f", 0.2581, 0, 0], ["Mn", "8e", 0, 0.25, 0.1231], ["Pd", "4a", 0, 0.75, 0.125], ["F", "8e", 0, 0.25, 0.0269], ["F", "8e", 0, 0.25, 0.2193], ["F", "16h", 0, 0.016, 0.8756], ["F", "16h", 0, 0.0368, 0.6269]], "relaxed_in": "r²SCAN+U (U = 1.7 eV on Mn)", "starting_structure": "a measured one from the Crystallography Open Database"}, "ground_state": {"method": "r²SCAN+U", "program": "dft", "energy_above_hull_meV_per_atom": 25, "magnetic_order": "antiferromagnetic"}, "notes_on_the_results": {"notes": ["The zone's boundary is listed only where a wave doubles the cell. The softest mode there has 58% of its kinetic energy on Cs, 22% on F and 11% on Mn, and moves the atoms mostly perpendicular to c.", "The forces are those of its calculated antiferromagnetic order at 0 K."]}, "run_times": {"this_property": ["r²SCAN+U single point, 79 runs (spin-polarised): from 61 s (38 atoms, 4×4×4 k-mesh) to 4.9 min (76 atoms, 32 k-points) on 16 vCPUs (AMD EPYC), summing to 4.1 h.", "PBEsol+U single point, 2 runs (38 atoms, 16 k-points, spin-polarised): 32 to 35 s each on 4 vCPUs (AMD EPYC).", "PBEsol+U single point (38 atoms, 75 k-points, spin-polarised): 34 s on 16 vCPUs (AMD EPYC).", "PBEsol+U search for the lowest filling of the orbitals (38 atoms, 9 k-points, spin-polarised, light settings): 49 s on 4 vCPUs (AMD EPYC).", "PBEsol+U relaxation (38 atoms, 16 k-points, spin-polarised, 5 steps): 26 s on 16 vCPUs (AMD EPYC).", "PBEsol+U single point with band energies, 3 runs (38 atoms, 75 k-points, spin-polarised): from 43 s (bands at 14 k-points) to 62 s (bands at 31 k-points) on 16 vCPUs (AMD EPYC), summing to 2.7 min.", "PBEsol+U DFPT permittivity and Born charges with their ground state (38 atoms, 32 k-points, further k-points of its own for the field's response, spin-polarised): 2.5 min on 16 vCPUs (AMD EPYC).", "phonopy, phonon spectrum and thermal properties from given force constants (38 atoms): 8 s on 4 vCPUs (AMD EPYC).", "phonopy, phonon density of states from given force constants (38 atoms): 5 s on 4 vCPUs (AMD EPYC).", "phonopy, phonon dispersion from given force constants (38 atoms): 2 s on 4 vCPUs (AMD EPYC).", "Together these used 68 vCPU-hours."]}}